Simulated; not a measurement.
{"formula": "C8H16Cl6O5Re2", "space_group": "P-1", "property": "electric field gradients and quadrupole couplings", "method": {"name": "r²SCAN+rVV10", "program": "dft", "known_error": "These runs use the DFT code's usual PAW data, as the ground state did."}, "notes": ["The gradients are for atoms at rest. Vzz is the tensor's principal value of largest size. A coupling is the size of eQVzz/h, for the isotope's tabulated quadrupole moment Q (Stone, IAEA, INDC(NDS)-0833, 2021). A site's number counts its element's sites in the structure's order.", "Spin–orbit coupling is left out, which can move the gradients at and beside Re. In our tests it moved some heavy elements' by next to nothing, and Bi's in Bi₂Se₃ by over half.", "The gradients are those of the magnetic state, whose order, uneven filling of the orbitals or slight distortion can give a site a gradient or an asymmetry that the structure's symmetry forbids. Where it makes a site's atoms differ, the largest is given. An NQR line leaves out the hyperfine field of that order, which would split it.", "Our tests had no ²H. Where water or a CH₃, NH₃ or NH₄ group turns, a measured coupling is an average, and can be far smaller.", "The remaining notes are on the crystal's structure and ground state.", "r²SCAN+rVV10 can choose the wrong magnetic order, or give one to a crystal that really has none."], "caution": "Some of these results are doubtful; see the notes after them.", "values": {"sites": {"Re1": {"Vzz_1e21_V_per_m2": 24.8, "asymmetry": 0.99, "isotope": "187Re", "quadrupole_coupling_size_MHz": 1163, "highest_NQR_line_MHz": 308}, "Re2": {"Vzz_1e21_V_per_m2": -27.8, "asymmetry": 0.96, "Vzz_axis": "towards a neighbouring O", "isotope": "187Re", "quadrupole_coupling_size_MHz": 1306, "highest_NQR_line_MHz": 348}, "H1": {"Vzz_1e21_V_per_m2": 2.6, "asymmetry": 0.09, "isotope": "2H", "quadrupole_coupling_size_MHz": 0.18, "highest_NQR_line_MHz": 0.139}, "H2": {"Vzz_1e21_V_per_m2": 2.63, "asymmetry": 0.09, "isotope": "2H", "quadrupole_coupling_size_MHz": 0.182, "highest_NQR_line_MHz": 0.14}, "H3": {"Vzz_1e21_V_per_m2": 2.56, "asymmetry": 0.08, "isotope": "2H", "quadrupole_coupling_size_MHz": 0.177, "highest_NQR_line_MHz": 0.136}, "H4": {"Vzz_1e21_V_per_m2": 2.56, "asymmetry": 0.07, "isotope": "2H", "quadrupole_coupling_size_MHz": 0.177, "highest_NQR_line_MHz": 0.136}, "H5": {"Vzz_1e21_V_per_m2": 2.61, "asymmetry": 0.01, "isotope": "2H", "quadrupole_coupling_size_MHz": 0.18, "highest_NQR_line_MHz": 0.136}, "H6": {"Vzz_1e21_V_per_m2": 2.74, "asymmetry": 0.01, "isotope": "2H", "quadrupole_coupling_size_MHz": 0.189, "highest_NQR_line_MHz": 0.142}, "H7": {"Vzz_1e21_V_per_m2": 2.64, "asymmetry": 0.01, "isotope": "2H", "quadrupole_coupling_size_MHz": 0.183, "highest_NQR_line_MHz": 0.137}, "H8": {"Vzz_1e21_V_per_m2": 2.69, "asymmetry": 0.01, "isotope": "2H", "quadrupole_coupling_size_MHz": 0.186, "highest_NQR_line_MHz": 0.14}, "H9": {"Vzz_1e21_V_per_m2": 2.69, "asymmetry": 0.01, "isotope": "2H", "quadrupole_coupling_size_MHz": 0.186, "highest_NQR_line_MHz": 0.14}, "H10": {"Vzz_1e21_V_per_m2": 2.62, "asymmetry": 0.01, "isotope": "2H", "quadrupole_coupling_size_MHz": 0.181, "highest_NQR_line_MHz": 0.136}, "H11": {"Vzz_1e21_V_per_m2": 2.72, "asymmetry": 0.01, "isotope": "2H", "quadrupole_coupling_size_MHz": 0.188, "highest_NQR_line_MHz": 0.142}, "H12": {"Vzz_1e21_V_per_m2": 2.6, "asymmetry": 0.01, "isotope": "2H", "quadrupole_coupling_size_MHz": 0.18, "highest_NQR_line_MHz": 0.136}, "H13": {"Vzz_1e21_V_per_m2": 2.56, "asymmetry": 0.08, "isotope": "2H", "quadrupole_coupling_size_MHz": 0.177, "highest_NQR_line_MHz": 0.137}, "H14": {"Vzz_1e21_V_per_m2": 2.57, "asymmetry": 0.07, "isotope": "2H", "quadrupole_coupling_size_MHz": 0.177, "highest_NQR_line_MHz": 0.136}, "H15": {"Vzz_1e21_V_per_m2": 2.58, "asymmetry": 0.08, "isotope": "2H", "quadrupole_coupling_size_MHz": 0.178, "highest_NQR_line_MHz": 0.137}, "H16": {"Vzz_1e21_V_per_m2": 2.6, "asymmetry": 0.08, "isotope": "2H", "quadrupole_coupling_size_MHz": 0.179, "highest_NQR_line_MHz": 0.138}, "C1": {"Vzz_1e21_V_per_m2": 5.52, "asymmetry": 0.08}, "C2": {"Vzz_1e21_V_per_m2": 5.59, "asymmetry": 0.07}, "C3": {"Vzz_1e21_V_per_m2": 0.76, "asymmetry": 0.83}, "C4": {"Vzz_1e21_V_per_m2": 0.85, "asymmetry": 0.95}, "C5": {"Vzz_1e21_V_per_m2": 1.0, "asymmetry": 0.86}, "C6": {"Vzz_1e21_V_per_m2": 0.84, "asymmetry": 0.89}, "C7": {"Vzz_1e21_V_per_m2": 5.44, "asymmetry": 0.09}, "C8": {"Vzz_1e21_V_per_m2": 5.45, "asymmetry": 0.07}, "O1": {"Vzz_1e21_V_per_m2": -5.21, "asymmetry": 0.32, "isotope": "17O", "quadrupole_coupling_size_MHz": 3.23, "highest_NQR_line_MHz": 0.949}, "O2": {"Vzz_1e21_V_per_m2": -18.5, "asymmetry": 0.61, "isotope": "17O", "quadrupole_coupling_size_MHz": 11.4, "highest_NQR_line_MHz": 3.23}, "O3": {"Vzz_1e21_V_per_m2": -6.59, "asymmetry": 0.62, "isotope": "17O", "quadrupole_coupling_size_MHz": 4.08, "highest_NQR_line_MHz": 1.15}, "O4": {"Vzz_1e21_V_per_m2": -19.2, "asymmetry": 0.61, "isotope": "17O", "quadrupole_coupling_size_MHz": 11.9, "highest_NQR_line_MHz": 3.35}, "O5": {"Vzz_1e21_V_per_m2": -4.77, "asymmetry": 0.55, "isotope": "17O", "quadrupole_coupling_size_MHz": 2.96, "highest_NQR_line_MHz": 0.841}, "Cl1": {"Vzz_1e21_V_per_m2": 16.5, "asymmetry": 0.3, "isotope": "35Cl", "quadrupole_coupling_size_MHz": 32.6, "highest_NQR_line_MHz": 16.5}, "Cl2": {"Vzz_1e21_V_per_m2": 19.9, "asymmetry": 0.32, "isotope": "35Cl", "quadrupole_coupling_size_MHz": 39.4, "highest_NQR_line_MHz": 20.0}, "Cl3": {"Vzz_1e21_V_per_m2": 19.5, "asymmetry": 0.39, "isotope": "35Cl", "quadrupole_coupling_size_MHz": 38.5, "highest_NQR_line_MHz": 19.7}, "Cl4": {"Vzz_1e21_V_per_m2": 19.7, "asymmetry": 0.37, "isotope": "35Cl", "quadrupole_coupling_size_MHz": 38.8, "highest_NQR_line_MHz": 19.8}, "Cl5": {"Vzz_1e21_V_per_m2": 17.0, "asymmetry": 0.24, "isotope": "35Cl", "quadrupole_coupling_size_MHz": 33.6, "highest_NQR_line_MHz": 17.0}, "Cl6": {"Vzz_1e21_V_per_m2": 19.8, "asymmetry": 0.29, "isotope": "35Cl", "quadrupole_coupling_size_MHz": 39.2, "highest_NQR_line_MHz": 19.9}}}, "structure": {"cell": {"a": 8.084, "b": 9.237, "c": 11.876, "alpha": 89.67, "beta": 90.71, "gamma": 94.42}, "sites": [["Re", "2i", 0.1417, 0.3634, 0.1945], ["Re", "2i", 0.3422, 0.6737, 0.3505], ["H", "2i", 0.0374, 0.8506, 0.4457], ["H", "2i", 0.0561, 0.6808, 0.1321], ["H", "2i", 0.0917, 0.3116, 0.5783], ["H", "2i", 0.0964, 0.8698, 0.1591], ["H", "2i", 0.1058, 0.0186, 0.6968], ["H", "2i", 0.2016, 0.1482, 0.8688], ["H", "2i", 0.2259, 0.3153, 0.7946], ["H", "2i", 0.2408, 0.7921, 0.7189], ["H", "2i", 0.2743, 0.1351, 0.647], ["H", "2i", 0.2934, 0.744, 0.9205], ["H", "2i", 0.3338, 0.9347, 0.911], ["H", "2i", 0.4176, 0.9182, 0.7132], ["H", "2i", 0.3716, 0.0821, 0.0992], ["H", "2i", 0.4136, 0.5899, 0.7487], ["H", "2i", 0.4226, 0.2378, 0.0125], ["H", "2i", 0.4645, 0.3004, 0.3491], ["C", "2i", 0.0281, 0.7696, 0.1866], ["C", "2i", 0.0328, 0.2141, 0.6173], ["C", "2i", 0.1539, 0.2104, 0.7991], ["C", "2i", 0.153, 0.1318, 0.6864], ["C", "2i", 0.3652, 0.8182, 0.7528], ["C", "2i", 0.372, 0.8311, 0.881], ["C", "2i", 0.4467, 0.1851, 0.0926], ["C", "2i", 0.4764, 0.697, 0.7329], ["O", "2i", 0.0433, 0.5699, 0.7932], ["O", "2i", 0.0869, 0.737, 0.3011], ["O", "2i", 0.268, 0.5085, 0.2705], ["O", "2i", 0.3918, 0.2792, 0.1814], ["O", "2i", 0.4662, 0.3701, 0.6177], ["Cl", "2i", 0.0522, 0.1551, 0.0956], ["Cl", "2i", 0.1351, 0.2167, 0.3537], ["Cl", "2i", 0.2038, 0.5834, 0.5075], ["Cl", "2i", 0.2173, 0.467, 0.022], ["Cl", "2i", 0.3589, 0.8964, 0.4381], ["Cl", "2i", 0.414, 0.7977, 0.1844]], "relaxed_in": "r²SCAN+rVV10", "starting_structure": "a measured one from the Crystallography Open Database"}, "ground_state": {"method": "r²SCAN+rVV10", "program": "dft", "energy_above_hull_meV_per_atom": 144, "magnetic_order": "ferrimagnetic", "kind_of_order_is_decided_in_this_method": false}, "notes_on_the_results": {"notes": ["By Löwdin's projections in the DFT code, Re1's d orbitals hold 4.90 electrons, and dxy + dx²−y² − (dxz + dyz)/2 − dz² is +0.54, with z along the axis of Vzz; Re2's d orbitals hold 4.91 electrons, and dxy + dx²−y² − (dxz + dyz)/2 − dz² is −0.19, with z along the axis of Vzz. These counts move charge from anions to cations, so they compare only between sites with like neighbours, and to about 0.03 electron. A positive imbalance makes Vzz more positive, but uneven p orbitals, which aren't counted, often outweigh it.", "Where the asymmetry is near 1, Vzz's sign and axis say little.", "The remaining notes are on the crystal's structure and ground state.", "Where a spin is spread over several atoms, as here, the gap in r²SCAN+rVV10 was typically about half of HSE06's in our tests."]}, "run_times": {"this_property": ["r²SCAN+rVV10 single point with electric field gradients (74 atoms, 48 k-points, spin-polarised): 94 s on 16 vCPUs (Intel Xeon).", "r²SCAN+rVV10 single point (74 atoms, 48 k-points, spin-polarised): 4.8 min on 16 vCPUs (Intel Xeon).", "Together these used 1.7 vCPU-hours."]}}